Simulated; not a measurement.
{"formula": "CsI", "space_group": "Pm-3m", "property": "refractive index and optical absorption", "method": {"name": "r²SCAN with spin–orbit coupling, by independent particles, with the shift that would give HSE06's gap without the coupling, and without excitons, local fields or phonons", "program": "dft", "known_error": "In our tests it missed 15 measured gaps of compounds of Tl, Pb or Bi by 0.4 eV on average, mostly too low, and eight refractive indices were 4% too high."}, "notes": ["Each transition is smeared by 0.1 eV, which limits how well an onset is placed.", "The onsets rest on HSE06's gap, which is too narrow in such halides, and leave out excitons, which lower a real edge and so take back part of that error. In our tests on five, that gap lay from 1.5 eV under the measured edge of absorption to 0.3 above it.", "The remaining notes are on the crystal's structure and ground state.", "The gap of a halide in r²SCAN+rVV10 is typically 25 to 35% too narrow, by our tests.", "With spin–orbit coupling a gap in r²SCAN+rVV10 is usually too narrow, so it needn't be nearer the real one than the gap without."], "caution": "The crystal's structure or ground state is in some doubt; see the notes after the results.", "values": {"refractive_index_at_long_wavelengths": 1.84, "electronic_permittivity": 3.37, "refractive_index_at_589_nm": 1.88, "abbe_number": 26, "onset_of_direct_absorption_at_1_per_μm_eV": 4.73, "onset_above_band_gap_eV": 0.01, "onset_of_direct_absorption_at_10_per_μm_eV": 5.26, "direct_absorption_at_589_nm_per_μm": 0, "efficiency_of_an_ideal_solar_cell_0.5_μm_thick_by_direct_absorption_percent": 0.0}, "measured": ["The measured band gap is 6.14 eV, at 9 K, by three-photon spectroscopy, on a single crystal, taken here to be of the form with space group Pm-3m (Lipp et al., Physical Review B, 2005).", "The measured electronic permittivity is 3.02 (quoted by Buongiorno Nardelli et al., arXiv:cond-mat/9408044, 1994).", "The measured refractive index is 1.746, for light of 2 μm, at 24 °C (quoted by Ballard et al., University of Michigan Report 2389-11-S, 1959).", "A measured gap includes the effects of vibrations and of spin–orbit coupling, which usually narrow it, and an optical one is lower again by the exciton's binding. Where the gap is indirect, a value that isn't said to be direct or indirect may be the lowest direct gap.", "An index that is measured with visible or near-infrared light lies above its long-wavelength limit, and the more so the nearer the light is to the gap.", "Measured: electronic permittivity 3 (CsCl type, infrared reflectivity oscillator fit).", "Measured: electronic permittivity 3 (mid-infrared, as embedding medium).", "Measured: electronic permittivity 3.02 (290 K).", "Measured: refractive index 1.8 (298 K, unactivated).", "Measured: refractive index 1.7 (approximate).", "Measured: refractive index 1.84 (emission peak 420 nm)."], "structure": {"cell": {"a": 4.536}, "sites": [["Cs", "1a", 0, 0, 0], ["I", "1b", 0.5, 0.5, 0.5]], "relaxed_in": "r²SCAN+rVV10", "starting_structure": "a measured one from the Crystallography Open Database"}, "ground_state": {"method": "r²SCAN+rVV10", "program": "dft", "energy_above_hull_meV_per_atom": 0, "magnetic_order": "none"}, "notes_on_the_results": {"notes": ["Every transition is moved up by 0.37 eV, which without the coupling would make the least direct gap 5.05 eV, as in HSE06. The coupling narrows r²SCAN's least direct gap by 0.33 eV, to 4.35 eV, which the shift makes 4.72 eV. It narrows r²SCAN's band gap by 0.25 eV, and the same change turns the 4.96 eV in HSE06 into 4.72 eV.", "Up to 12 eV, the mean ε₂, smoothed by 0.1 eV, has peaks of 5.7 at 7.3 eV and 5.3 at 8.0 eV.", "Without the coupling, by the same functional and shift, absorption would reach 1 per μm at 5.05 eV, which is 0.09 eV above its band gap of 4.96 eV; the index at 589 nm would be 1.88; the Abbe number would be 26.9; a film's efficiency would be 0.0%.", "The remaining notes are on the crystal's structure and ground state.", "Only estimates put some other structures of this formula higher, so one may still be lower. They rest partly on stored DFT results in the DFT code's r²SCAN, shifted by a fit to the scale of the DFT code's r²SCAN+rVV10, and partly on a structure that a learned potential relaxed, and DFT didn't."]}, "run_times": {"this_property": ["r²SCAN single point, 2 runs (2 atoms): 4 s (500 k-points) and 6 s (5×5×5 k-mesh) on 4 vCPUs (AMD EPYC).", "r²SCAN single point with band energies, 2 runs (2 atoms, 5×5×5 k-mesh): 4 s (bands at 20 k-points) and 5 s (bands at 51 k-points) on 4 vCPUs (AMD EPYC).", "HSE06 single point with band energies (2 atoms, 54 k-points, bands at 2 k-points): 7 s on 16 vCPUs (AMD EPYC).", "r²SCAN+SOC single point with band energies (2 atoms, 5×5×5 k-mesh, with a search for the band edges over many further k-points): 6 s on 4 vCPUs (AMD EPYC).", "r²SCAN+SOC single point with independent-particle optics (2 atoms, 256 k-points, 55,296-point k-mesh for the optics, 60 bands): 73 s on 16 vCPUs (AMD EPYC).", "r²SCAN single point with independent-particle optics (2 atoms, 256 k-points, 55,296-point k-mesh for the optics, 30 bands): 14 s on 16 vCPUs (AMD EPYC).", "r²SCAN single point with independent-particle optics (2 atoms, 256 k-points, 30 bands, k·p interpolation between the k-points): 11 s on 4 vCPUs (AMD EPYC).", "Together these used 27 vCPU-minutes."]}}